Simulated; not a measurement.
{"formula": "C28H16Cu2FeN12", "space_group": "P-1", "property": "orbital make-up of the electronic states", "method": {"name": "r²SCAN+rVV10, with Löwdin's projections of the states", "program": "our DFT code", "known_error": "In our tests on 61 crystals, our DFT code and VASP agreed within 0.05 eV on a centre and 1 point on a share nine times in ten, but another choice of orbitals often changes a share by 10 to 60% of itself, and typically moves a centre by 0.1 eV, or by 0.3 for an early metal's d and 0.7 for a metal's p."}, "notes": ["Our DFT code projects the states on free atoms' orbitals, made orthogonal by Löwdin's method, and our own script averages over energy, so counts and shares are approximate.", "A shell's centre is the mean energy of the middle 80% of its filled states, over all its element's atoms, and its marks are the means around their 10% and 90% points. Its count includes its share of the bonds, so a formally empty shell has one too.", "What a shell has below the lowest energy that is counted, as in the 2s bands of N, O and F, is left out, so its count can be short.", "Energies are from the valence-band top, and states are counted down to −12 eV. A shell may have gaps between its marks, so its centre is a mean and needn't be a level. Weight in a distant band can pull a mark far out, and the centre too.", "The shares of the highest filled and the lowest empty state are means over any states that are degenerate with them. Those within 0.3 eV can differ, since a flatter band nearby can outweigh that state.", "The rest of the states lies in shells that aren't named, such as most elements' outer s, or in no orbital, as between the atoms. Most metals' empty p shells aren't projected on, so their neighbours' counts and shares take in part of that weight.", "The remaining notes are on the crystal's structure and ground state.", "The gap in r²SCAN+rVV10 is typically 20 to 30% too narrow, by our tests."], "structure": {"cell": {"a": 6.69, "b": 7.605, "c": 13.37, "alpha": 75.41, "beta": 84.65, "gamma": 80.38}, "sites": [["Fe", "1a", 0, 0, 0], ["Cu", "2i", 0.4348, 0.398, 0.082], ["C", "2i", 0.0087, 0.8386, 0.2177], ["C", "2i", 0.0361, 0.6034, 0.7638], ["C", "2i", 0.0604, 0.2433, 0.6825], ["C", "2i", 0.0617, 0.7098, 0.6646], ["C", "2i", 0.0892, 0.6588, 0.3881], ["C", "2i", 0.1902, 0.5702, 0.8314], ["C", "2i", 0.2449, 0.7796, 0.6368], ["C", "2i", 0.2688, 0.242, 0.6592], ["C", "2i", 0.2742, 0.8943, 0.5364], ["C", "2i", 0.275, 0.2205, 0.0748], ["C", "2i", 0.3149, 0.651, 0.0364], ["C", "2i", 0.3172, 0.0879, 0.8375], ["C", "2i", 0.3939, 0.7401, 0.7091], ["C", "2i", 0.3969, 0.1599, 0.7389], ["N", "2i", 0.1166, 0.0879, 0.8591], ["N", "2i", 0.1721, 0.1294, 0.0511], ["N", "2i", 0.1988, 0.7872, 0.0223], ["N", "2i", 0.2175, 0.5731, 0.4399], ["N", "2i", 0.2918, 0.9892, 0.4547], ["N", "2i", 0.3662, 0.6381, 0.8052], ["H", "2i", 0.0557, 0.259, 0.3902], ["H", "2i", 0.1034, 0.4526, 0.2094], ["H", "2i", 0.1686, 0.8395, 0.1974], ["H", "2i", 0.1736, 0.4882, 0.9099], ["H", "2i", 0.3256, 0.3065, 0.5825], ["H", "2i", 0.4137, 0.0283, 0.9017], ["H", "2i", 0.4405, 0.8478, 0.2754], ["H", "2i", 0.4641, 0.2055, 0.3108]], "relaxed_in": "r²SCAN+rVV10", "starting_structure": "a measured one from the Crystallography Open Database"}, "values": {"filled_shells": {"Fe 3d": {"electrons_per_atom": 6.5, "centre_eV": -1.23, "lower_mark_eV": -6.0, "upper_mark_eV": -0.1}, "Cu 3d": {"electrons_per_atom": 9.6, "centre_eV": -1.68, "lower_mark_eV": -4.5, "upper_mark_eV": -0.5}, "C 2p": {"electrons_per_atom": 2.5, "centre_eV": -5.94, "lower_mark_eV": -9.6, "upper_mark_eV": -3.0}, "N 2p": {"electrons_per_atom": 3.5, "centre_eV": -5.09, "lower_mark_eV": -8.0, "upper_mark_eV": -3.1}, "H 1s": {"electrons_per_atom": 0.6, "centre_eV": -7.2, "lower_mark_eV": -9.7, "upper_mark_eV": -4.7}}, "shares_within_0.3_eV_of_the_valence_band_top_percent": {"Fe 3d": 65, "Cu 3d": 15, "C 2p": 12, "N 2p": 5, "the rest": 3}, "shares_within_0.3_eV_of_the_conduction_band_bottom_percent": {"C 2p": 73, "N 2p": 22, "Fe 3d": 1, "the rest": 4}, "shares_of_the_highest_filled_state_percent": {"Fe 3d": 64, "Cu 3d": 16, "C 2p": 11, "N 2p": 5, "the rest": 4}, "shares_of_the_lowest_empty_state_percent": {"C 2p": 71, "N 2p": 25, "the rest": 4}}, "ground_state": {"method": "r²SCAN+rVV10", "program": "our DFT code", "energy_above_hull_meV_per_atom": 283, "magnetic_order": "none"}, "notes_on_the_results": {"notes": ["The remaining notes are on the crystal's structure and ground state.", "Its volume ends 6% smaller than in the measured structure from which it began. The calculation leaves out thermal and zero-point expansion."]}, "run_times": {"this_property": ["Our DFT code, r²SCAN+rVV10 single point with density of states (59 atoms, 48 k-points, 360-point k-mesh for the density of states): 4.7 min on 16 vCPUs (AMD EPYC)."]}}